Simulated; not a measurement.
{"formula": "Y8Cu7MgO20", "space_group": "P1", "property": "relaxed structure and formation energy", "method": {"name": "r²SCAN+U (U = 3 eV on Cu)", "program": "dft", "known_error": "On oxides, oxysalts and halides of mono- and divalent Cu in our tests, each left out of the fit of its elements' energies, it missed measured formation enthalpies by 0.02 eV per atom on average. Its competing phases and elements may have used any of our builds. Put on one zero, their energies agreed within 0.13 meV per atom in nine of ten, but about one magnetic run in fifty ended in another state."}, "notes": ["The hull is built from a list of measured and predicted phases of these elements, in the same method. Most of those were relaxed by a learned potential and then loosely by DFT, which in a few left the potential's cell as it was.", "The energies of the metals with a U, and of O₂, F₂ and Cl₂, each have a shift that is fitted to measured formation enthalpies.", "A label such as Y1 counts that element's sites, in the structure's order.", "Our list of phases has no other structure of this formula, so none was compared.", "The relaxed crystal is itself among the listed phases, one from the Materials Project.", "In our tests on ten oxides and oxychlorides of divalent Cu, the gap in r²SCAN with a U missed measured ones by 0.4 eV on average, and was from 1.0 too narrow to 0.4 too wide.", "r²SCAN+U can choose the wrong magnetic order, or give one to a crystal that really has none."], "caution": "Some of these results are doubtful; see the notes after them.", "structure": {"cell": {"a": 3.492, "b": 10.799, "c": 12.51, "alpha": 90.36, "beta": 90.08, "gamma": 90.27}, "sites": [["Y", "1a", 0, 0, 0], ["Y", "1a", 0.0044, 0.1673, 0.6745], ["Y", "1a", 0.0356, 0.6684, 0.6692], ["Y", "1a", 0.0371, 0.5015, 0.0076], ["Y", "1a", 0.4961, 0.4155, 0.5037], ["Y", "1a", 0.4902, 0.2478, 0.1761], ["Y", "1a", 0.5508, 0.7506, 0.1739], ["Y", "1a", 0.5479, 0.9159, 0.5034], ["Cu", "1a", 0.1104, 0.9687, 0.2868], ["Cu", "1a", 0.1133, 0.6969, 0.3882], ["Cu", "1a", 0.4398, 0.2219, 0.8896], ["Cu", "1a", 0.4413, 0.947, 0.7843], ["Cu", "1a", 0.6092, 0.452, 0.7883], ["Cu", "1a", 0.9285, 0.1959, 0.3907], ["Cu", "1a", 0.9323, 0.4688, 0.288], ["Mg", "1a", 0.5238, 0.7106, 0.8846], ["O", "1a", -0.0018, 0.5314, 0.438], ["O", "1a", -0.0019, 0.3807, 0.1498], ["O", "1a", -0.0016, 0.605, 0.845], ["O", "1a", 0.0473, 0.8832, 0.1466], ["O", "1a", 0.0429, 0.784, 0.5245], ["O", "1a", 0.0493, 0.0308, 0.4363], ["O", "1a", 0.0512, 0.6341, 0.24], ["O", "1a", 0.1215, 0.0844, 0.8375], ["O", "1a", 0.4348, 0.8341, 0.3376], ["O", "1a", 0.5062, 0.2838, 0.741], ["O", "1a", 0.5043, 0.1357, 0.0273], ["O", "1a", 0.5029, 0.8857, 0.9327], ["O", "1a", 0.5088, 0.0363, 0.6477], ["O", "1a", 0.5344, 0.6304, 0.031], ["O", "1a", 0.5359, 0.7817, 0.7306], ["O", "1a", 0.5402, 0.5316, 0.6518], ["O", "1a", 0.5483, 0.3912, 0.9329], ["O", "1a", 0.6105, 0.3329, 0.3398], ["O", "1a", 0.986, 0.1339, 0.2413], ["O", "1a", 0.9983, 0.2837, 0.5288]], "relaxed_in": "r²SCAN+U (U = 3 eV on Cu)", "before_relaxation": {"source": "a calculated one from the Materials Project", "space_group": "P1", "cell": {"a": 3.532, "b": 10.903, "c": 12.647, "alpha": 90.44, "beta": 90.16, "gamma": 90.26}, "sites": [["Y", "1a", 0, 0, 0], ["Y", "1a", 0.0011, 0.1673, 0.6754], ["Y", "1a", 0.0451, 0.6688, 0.6705], ["Y", "1a", 0.0496, 0.5, 0.0047], ["Y", "1a", 0.4961, 0.4188, 0.5022], ["Y", "1a", 0.4971, 0.2508, 0.1763], ["Y", "1a", 0.5555, 0.7518, 0.1744], ["Y", "1a", 0.5567, 0.9196, 0.5019], ["Cu", "1a", 0.1175, 0.9735, 0.2855], ["Cu", "1a", 0.1193, 0.7015, 0.3902], ["Cu", "1a", 0.4389, 0.22, 0.8907], ["Cu", "1a", 0.4395, 0.9446, 0.7847], ["Cu", "1a", 0.6197, 0.4505, 0.7875], ["Cu", "1a", 0.9338, 0.2001, 0.3919], ["Cu", "1a", 0.9357, 0.4738, 0.2868], ["Mg", "1a", 0.5391, 0.7096, 0.886], ["O", "1a", 0.0007, 0.5355, 0.4387], ["O", "1a", 0.0063, 0.383, 0.1488], ["O", "1a", 0.0076, 0.6045, 0.8453], ["O", "1a", 0.0498, 0.884, 0.1462], ["O", "1a", 0.0523, 0.7886, 0.527], ["O", "1a", 0.0549, 0.0351, 0.4364], ["O", "1a", 0.0574, 0.6386, 0.2422], ["O", "1a", 0.1292, 0.082, 0.8375], ["O", "1a", 0.4291, 0.8387, 0.3372], ["O", "1a", 0.5027, 0.2821, 0.7425], ["O", "1a", 0.504, 0.1351, 0.0293], ["O", "1a", 0.5043, 0.8845, 0.9347], ["O", "1a", 0.5065, 0.0365, 0.6475], ["O", "1a", 0.5465, 0.629, 0.0324], ["O", "1a", 0.5458, 0.7796, 0.7334], ["O", "1a", 0.5498, 0.5315, 0.6513], ["O", "1a", 0.5596, 0.3891, 0.9322], ["O", "1a", 0.6296, 0.3375, 0.3392], ["O", "1a", 0.9938, 0.1384, 0.242], ["O", "1a", 0.9987, 0.2872, 0.531]]}}, "values": {"formation_energy_eV_per_atom": -2.655, "energy_above_hull_meV_per_atom": 30, "band_gap_eV": 1.7, "gap_is_direct": false, "least_direct_gap_eV": 1.72, "density_g_per_cm3": 5.28, "volume_Å3_per_atom": 13.1, "magnetic_order": "ferrimagnetic", "kind_of_order_is_decided_in_this_method": false, "net_moment_μB_per_formula_unit": 1.0, "dimensions_of_bonding": 3, "is_polar": true, "nearest_neighbours_Å": {"Cu–O": 1.92, "Mg–O": 1.98, "Y–O": 2.2}, "neighbours": {"Y1, Y2, Y3, Y4, Y5, Y6, Y7 and Y8": "6 O at 2.20 to 2.34 Å [YO₆ octahedron, angles 75 to 109°]", "Cu1, Cu2, Cu3, Cu4, Cu6 and Cu7": "4 O at 1.92 to 2.00 Å [CuO₄, with angles of 85 to 165°]", "Cu5": "5 O (3 at 1.93 to 1.94, 1 at 2.24 and 1 at 2.79 Å)", "Mg": "5 O at 1.98 to 2.21 Å [MgO₅ trigonal bipyramid]", "O1, O6, O7, O8, O9, O10, O17, O18 and O19": "2 Cu at 1.92 to 2.00 Å (92 to 111° apart) and 2 Y at 2.27 to 2.34 Å", "O2, O4, O5, O11, O13, O16 and O20": "1 Cu at 1.93 to 1.99 Å and 3 Y at 2.21 to 2.31 Å", "O3": "2 Mg at 2.08 and 2.21 Å, 2 Cu at 2.24 and 2.79 Å and 2 Y at 2.31 and 2.33 Å", "O12 and O15": "1 Mg at 1.98 to 2.08 Å, 1 Cu at 1.93 to 1.99 Å and 2 Y at 2.26 to 2.31 Å", "O14": "1 Mg at 2.03 Å and 3 Y (1 at 2.20, 1 at 2.24 and 1 at 2.26 Å)"}, "shortest_distances_of_other_pairs_Å": {"Cu–Cu": 2.83, "Cu–Mg": 2.87, "Y–Cu": 3.14, "Y–Mg": 3.21, "Y–Y": 3.49, "Mg–Mg": 3.49}, "lowest_mixture_of_other_formulas": [{"formula": "Y2O3", "space_group": "Ia-3", "share_of_atoms": 0.556, "formation_energy_eV_per_atom": -3.96, "structure_is_from": "the Materials Project"}, {"formula": "CuO", "space_group": "C2/c", "share_of_atoms": 0.389, "formation_energy_eV_per_atom": -0.813, "structure_is_from": "the Materials Project"}, {"formula": "MgO", "space_group": "Fm-3m", "share_of_atoms": 0.056, "formation_energy_eV_per_atom": -3.047, "structure_is_from": "the Materials Project"}], "energy_above_that_mixture_meV_per_atom": 30}, "notes_on_the_results": {"notes": ["DFT reaches this structure both by itself and after a learned potential has taken the relaxation's first steps. No distortion of lower symmetry was looked for, except any that an order of spins or orbitals brings, so the crystal may be unstable against one.", "Through its 6 O, each Y shares edges with 2 Y, 2 Cu and 0 to 2 Mg, and corners with 5 Y (Y–O–Y 112 to 167°), 3 to 5 Cu and 0 to 2 Mg. Through its 4 to 5 O, each Cu shares edges with 2 to 4 Y, 0 to 1 Cu and 0 to 1 Mg, and corners with 3 to 5 Y, 1 to 2 Cu (Cu–O–Cu 87 to 111°) and 0 to 2 Mg. Through its 5 O, Mg shares edges with 4 Y and 2 Cu, and corners with 3 Y, 2 Cu and 2 Mg (Mg–O–Mg 109°).", "The formation energy is relative to hcp Y (ferromagnetic in r²SCAN, unlike the real metal; the moments lower that metal by about 40 meV per Y atom), Cu's fitted energy, hcp Mg and O₂'s fitted energy.", "The magnetic order is undecided, since the lowest states are too close to rank with confidence.", "Occupations of the d shells' natural orbitals, out of 1 for each spin, with U = 3 eV on Cu: Cu1, majority 1.00 × 3, 0.99, 0.98 and minority 1.00 × 3, 0.98, 0.38; Cu2, majority 1.00 × 3, 0.99, 0.98 and minority 1.00 × 3, 0.98, 0.38; Cu3, majority 1.00 × 3, 0.99, 0.98 and minority 1.00 × 3, 0.98, 0.38; Cu4, majority 1.00 × 3, 0.99, 0.98 and minority 1.00 × 3, 0.98, 0.38. Other sites are left out.", "The electrons with a U may settle in several states, and this is the lowest that a search found in this cell.", "The band gap runs from the top of the valence bands at the zone-boundary point k = (0, 0.5, −0.5) in the minority spin to the bottom of the conduction bands at Γ in the other. The least direct gap within one spin lies at the zone-boundary point k = (0, 0.5, −0.5). Here k is in the reciprocal axes of the conventional cell."]}, "run_times": {"relaxation_and_ground_state": ["The learned potential PET-MAD, first guess at the structure, which DFT may not use (36 atoms): 22 s on 4 vCPUs (Intel Xeon).", "r²SCAN+U single point, 2 runs (36 atoms, 24 k-points, spin-polarised): 4 s each on one H100 GPU.", "r²SCAN+U single point, 4 runs (36 atoms, spin-polarised): from 25 s (12 k-points, light settings) to 6.4 min (24 k-points) on 4 vCPUs, summing to 10 min.", "r²SCAN+U single point, 56 runs: from 15 s (36 atoms, 24 k-points, light settings) to 8.5 min (72 atoms, 48 k-points, spin-polarised) on 16 vCPUs, summing to 52 min.", "r²SCAN+U search for the lowest filling of the orbitals, 3 runs (36 atoms, 6 k-points, spin-polarised, light settings): 40 s to 6.8 min each on 4 vCPUs, summing to 13 min.", "r²SCAN+U relaxation, 2 runs (36 atoms, spin-polarised): 24 s (12 k-points, 5 steps) and 4.5 min (96 k-points, 8 steps) on 16 vCPUs.", "r²SCAN+U single point with band energies (36 atoms, 96 k-points, bands at 87 k-points, spin-polarised): 4.3 min on 16 vCPUs (Intel Xeon).", "r²SCAN+U single point with band energies (36 atoms, 96 k-points, bands at 30 k-points, spin-polarised): 7 s on one H100 GPU.", "Together these used 18 vCPU-hours and 15 s of an H100."]}}